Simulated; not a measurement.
{"formula": "BiCuOSe", "space_group": "P4/nmm", "property": "each d shell's own U and V, and the gap and moments with them", "method": {"name": "linear response for U and V, starting from the crystal as relaxed in r²SCAN", "program": "dft", "settings": {"element": "Cu"}, "run_in": "PBEsol+U+V", "as_run": ["Linear response in the DFT code, in PBEsol, gives this crystal no U. Cu has a full d shell, with every orbital at least 97% filled, and a full shell barely responds to a shift of its levels, so that a U from it would mean nothing."], "in_general": "U, the repulsion within a d shell, and V, that with the ligands' p shells, come from their occupations' response to shifted levels, self-consistently in PBEsol, on the ground state's structure and magnetic order. A U belongs to its functional and orbitals, here the 2+ ions'. Gaps missed measured ones by 0.7 eV on average. A 3d oxide's valence top can be falsely O p, as in LiCoO₂. The DFT code calculates the states, their responses and each U and V. Our own scripts take means, gaps and orbitals' shares from its outputs, and the middle of any V that it gives only as a range."}, "structure": {"origin_choice": 2, "cell": {"a": 3.916, "c": 9.035}, "sites": [["Bi", "2c", 0.25, 0.25, 0.3612], ["Cu", "2a", 0.75, 0.25, 0], ["O", "2b", 0.75, 0.25, 0.5], ["Se", "2c", 0.25, 0.25, 0.8276]], "relaxed_in": "r²SCAN", "starting_structure": "a calculated one from the Materials Project"}, "values": {"mean_U_by_linear_response_in_eV": null, "mean_V_to_the_ligands_by_linear_response_in_eV": null, "band_gap_by_PBEsol+U+V_in_eV": null, "largest_moment_of_an_atom_by_PBEsol+U+V_in_μB": null, "d_share_of_the_valence-band_top_by_PBEsol+U+V_in_%": null}, "notes_on_the_results": {"notes": ["Linear response in the DFT code, in PBEsol, gives this crystal no U. Cu has a full d shell, with every orbital at least 97% filled, and a full shell barely responds to a shift of its levels, so that a U from it would mean nothing."]}, "run_times": {"this_calculation": ["PBEsol+U+V ground state (8 atoms, 16 k-points): 1 s on 16 vCPUs (AMD EPYC)."]}}